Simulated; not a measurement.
{"formula": "CaNiCu2", "space_group": "R-3m", "property": "optical response and colour of a metal", "method": {"name": "r²SCAN", "program": "dft", "known_error": "In our tests on 21 metals, its reflectance near 633 nm missed the measured one by 4 percentage points in the median, but by 19 to 28 in copper, TiN and AuAl₂, and in an earlier test by 38 in VN."}, "notes": ["The spectrum is that of independent particles, without local fields or spin–orbit coupling. The free electrons' damping isn't calculated, but taken as 0.1 eV. The transitions between bands are smeared by 0.1 eV, and their lifetimes, which would smooth peaks and dips, are left out.", "A reflectance is a flat surface's at normal incidence, and the colour is that of its mirror reflection in daylight. They and ε are means over polarisations. The film is free-standing and has that mean ε, and the sunlight is AM1.5G. The sphere is far smaller than the wavelength, and a value for a range is a mean over photon energy.", "r²SCAN puts the filled d bands of Cu too high, so any transitions from them begin too low, in a true metal by some tenths of an eV.", "The lowest plasmon is taken as the first energy at which ε₁ rises through zero with an ε₂ under 2, or under 5 if that zero is sharp. The strongest peak of energy loss can lie far higher."], "caution": "The crystal's structure or ground state is in some doubt; see the notes after the results.", "values": {"unscreened_plasma_energy_of_free_electrons_eV": 5.42, "least_unscreened_plasma_energy_over_polarisations_eV": 3.64, "polarisation_of_plasmon_and_onset": "across c", "lowest_plasmon_eV": 7.85, "interband_onset_eV": null, "reflectance_percent": {"450 nm": 54, "550 nm": 55, "633 nm": 55, "650 nm": 55}, "permittivity_at_633_nm": {"ε1": -4.6, "ε2": 15}, "interband_ε2": {"0.5 eV": 22, "0.75 eV": 12, "1 eV": 13, "1.25 eV": 16, "1.5 eV": 16, "2 eV": 14, "3 eV": 7.6, "5 eV": 3.7}, "plasmonic_quality_−ε1/ε2_at_633_nm": 0.32, "colour_CIELAB": {"L*": 79, "a*": 0, "b*": 1, "C*": 1}, "sunlight_absorbed_by_an_opaque_piece_percent": 40, "daylight_through_a_10_nm_film_percent": 33, "width_of_hyperbolic_range_eV": 0.02, "absorption_of_a_small_sphere_in_water_um2_per_um3": {"400 to 700 nm": 19, "700 to 1350 nm": 6.4}, "mean_interband_ε2_from_800_to_2500_nm": 14}, "structure": {"cell": {"a": 4.068, "c": 14.572}, "sites": [["Ca", "3a", 0, 0, 0], ["Ni", "3b", 0, 0, 0.5], ["Cu", "6c", 0, 0, 0.1927]], "relaxed_in": "r²SCAN", "starting_structure": "a calculated one from the Alexandria database"}, "ground_state": {"method": "r²SCAN", "program": "dft", "energy_above_hull_meV_per_atom": 61, "magnetic_order": "none"}, "notes_on_the_results": {"notes": ["The free electrons' plasma energy is 5.42 eV (6.1 across c and 3.6 along c). The plasmon is given for light polarised across c, where the crystal conducts best. With the transitions between bands, the lowest plasmon lies at 7.85 eV, where that polarisation's ε₁ rises through zero and ε₂, with the free electrons' part, is 1.4. By axis, the lowest plasmons are: 7.85 eV across c and 0.96 eV along c.", "Up to 8 eV, the mean ε₂ of the transitions between bands has a local peak of 16 at 1.4 eV. For light polarised across c, the ε₂ of the transitions between bands is already over 1 at 0.3 eV, the lowest energy that is looked at, so no onset is given. A clear window, in which it stays under 1 just above the plasmon, is looked for only where the plasmon lies under 5 eV.", "At 633 nm, by axis, ε is −8.6 + 16i across c and 3.4 + 11i along c. Depending on the polarisation, it reflects 63% across c and 38% along c, a contrast of 24 points by the unrounded values.", "Between 0.5 and 5 eV, a small sphere of it in water absorbs with its most prominent peak at 0.90 eV, where its cross-section for each volume is 9.8 μm² per μm³ and ε is −3.0 + 3.5i for the polarisation that absorbs most. By 5 eV that cross-section has risen further, to 131. The sphere's plasmon needs ε₁ near −3.5 and a small ε₂.", "From 0.97 eV to 4.39 eV, ε₁ is negative for one polarisation and positive for another, and that is the widest of several such stretches. But to count as hyperbolic it has to be larger in size than ε₂ in both, and no such range is 0.05 eV wide. Within that stretch it comes nearest at 1.09 eV, where ε is −23 + 22i across c and 5.1 + 5.0i along c.", "The remaining notes are on the crystal's structure and ground state.", "Another structure of this formula, one from OQMD in space group R-3m too but with its atoms arranged differently, lies 43 meV per atom below the crystal."]}, "run_times": {"this_property": ["r²SCAN single point with independent-particle optics (4 atoms, 972 k-points, 66 bands, k·p interpolation between the k-points): 94 s on 4 vCPUs (Intel Xeon)."]}}